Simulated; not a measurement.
{"formula": "Ti3GeC2", "space_group": "P6_3/mmc", "property": "the elastic constants, and the bulk, shear and Young's moduli", "method": {"name": "small strains, starting from the crystal as relaxed in vdW-DF3-opt2", "program": "VASP 6.6.1", "run_in": "vdW-DF3-opt2", "as_run": ["VASP strained the relaxed crystal, in vdW-DF3-opt2."], "in_general": "The cell is strained slightly along each independent direction, its atoms are relaxed, and the elastic constants are read from the stresses, in the ground state's own method and magnetic order. The moduli are Hill's means for a dense polycrystal at 0 K. They say how a perfect crystal gives at first, and nothing of when it yields or breaks. Our DFT code, VASP or ABINIT gives the forces and stresses, and our own scripts fit the constants to them. Outside our DFT code they also relax the atoms, and they correct VASP's stress for its cutoff."}, "notes": ["VASP strained the relaxed crystal, in vdW-DF3-opt2."], "structure": {"cell": {"a": 3.081, "c": 17.75}, "sites": [["Ti", "2a", 0, 0, 0], ["Ti", "4f", "1/3", "2/3", 0.1328], ["Ge", "2b", 0, 0, 0.25], ["C", "4f", "1/3", "2/3", 0.5717]], "relaxed_in": "vdW-DF3-opt2", "starting_structure": "a calculated one from the Materials Project"}, "values": {"bulk_modulus_in_GPa": 185, "shear_modulus_in_GPa": 134, "Young's_modulus_in_GPa": 324}, "notes_on_the_results": {"notes": ["Elastic constants in GPa (atoms relaxed under strains of about 2%, x along a and y in the plane of a and b): C₁₁ = 367, C₁₂ = 96.2, C₁₃ = 99.3, C₃₃ = 339, C₄₄ = 139.", "A polycrystal, by Hill's mean: bulk modulus 185 GPa, shear modulus 134 GPa, Young's modulus 324 GPa, Poisson's ratio 0.21."]}, "run_times": {"this_calculation": ["The learned potential PET-OMat, finite-difference Hessian to precondition DFT's relaxation, 4 runs (12 atoms): 8 to 9 s each on 4 vCPUs (Intel Xeon), summing to 33 s.", "VASP, vdW-DF3-opt2 relaxation in a fixed cell for the elastic constants, 4 runs (12 atoms, 1,444 k-points, 3 steps): 10 to 38 min each on 16 vCPUs, summing to 91 min.", "Together these used 24 vCPU-hours."]}}